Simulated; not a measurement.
{"formula": "C9H5BrO2", "space_group": "P2_1", "property": "band gap under pressure", "method": {"name": "r²SCAN+rVV10, from cells of slightly less and more volume with the shape and atoms relaxed, at 0 K", "program": "dft", "known_error": "In our tests of r²SCAN on nine mostly stiff crystals without moments, the gap's dE/d ln V was on average 1.0 eV from the measured one and its dE/dP 7 meV per GPa, though a soft crystal's error per GPa can be many times that."}, "notes": ["Its molecules, chains or layers are only weakly bound to one another, so the modulus, and any slope per GPa, is rough.", "The remaining notes are on the crystal's structure and ground state.", "In a crystal of molecules, the gap in r²SCAN+rVV10 was typically 35 to 45% narrower than by G₀W₀ in our tests."], "caution": "Some of these results are doubtful; see the notes after them.", "values": {"gap_slope_with_pressure_meV_per_GPa": -84.5, "gap_slope_with_log_volume_eV": 1.15, "least_direct_gap_slope_with_log_volume_eV": 0.78, "hydrostatic_bulk_modulus_GPa": 13.6}, "structure": {"cell": {"a": 3.82, "b": 5.594, "c": 17.143, "beta": 95.42}, "sites": [["C", "2a", 0.0574, 0, 0.1883], ["C", "2a", 0.1439, 0.1538, 0.1303], ["C", "2a", 0.1529, 0.058, 0.2663], ["C", "2a", 0.1529, 0.9431, 0.3966], ["C", "2a", 0.325, 0.3646, 0.151], ["C", "2a", 0.3346, 0.138, 0.4233], ["C", "2a", 0.3358, 0.2682, 0.2874], ["C", "2a", 0.4216, 0.424, 0.228], ["C", "2a", 0.442, 0.3189, 0.3706], ["H", "2a", 0.0832, 0.3356, 0.8264], ["H", "2a", 0.0626, 0.8018, 0.4328], ["H", "2a", 0.0717, 0.1107, 0.0693], ["H", "2a", 0.3986, 0.1546, 0.486], ["H", "2a", 0.4334, 0.0849, 0.7546], ["O", "2a", 0.0585, 0.8986, 0.3204], ["O", "2a", 0.3875, 0.9992, 0.6084], ["Br", "2a", 0.4459, 0.568, 0.0686]], "relaxed_in": "r²SCAN+rVV10", "starting_structure": "a measured one from the Crystallography Open Database"}, "ground_state": {"method": "r²SCAN+rVV10", "program": "dft", "energy_above_hull_meV_per_atom": 294, "band_gap_eV": 3.09, "magnetic_order": "none"}, "notes_on_the_results": {"notes": ["With 2% less and more volume (steps of 0.02 in ln V), and the shape and atoms relaxed, the pressure changes by +0.29 and −0.25 GPa, which is a bulk modulus of 13.6 GPa. Each 1% of volume changes a by 0.57%, b by 0.25% and c by 0.20%, and the angles too.", "The r²SCAN+rVV10 gap changes by −24 meV when squeezed and by +22 meV when stretched, so dE/d ln V is 1.15 eV and dE/dP is −84.5 meV per GPa.", "The least direct gap changes by −16 meV when squeezed and by +15 meV when stretched, so its dE/d ln V is 0.78 eV and its dE/dP is −57.4 meV per GPa.", "A slope of under 1 eV in the volume is within the method's error, so even its sign is unsure.", "The remaining notes are on the crystal's structure and ground state.", "Its volume ends 5% smaller than in the measured structure from which it began. The calculation leaves out thermal and zero-point expansion."]}, "run_times": {"this_property": ["r²SCAN+rVV10 relaxation in a fixed cell, 9 runs (34 atoms, 120 k-points): from 22 s (1 step) to 85 s (8 steps) on 16 vCPUs, summing to 7.7 min.", "r²SCAN+rVV10 single point with band energies, 3 runs (34 atoms, 24 k-points, bands at 46 k-points): 13 to 19 s each on 16 vCPUs (Intel Xeon), summing to 46 s.", "Together these used 2.3 vCPU-hours."]}}